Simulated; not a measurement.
{"formula": "ZnIn2TeS3", "space_group": "P2/m", "property": "electric field gradients and quadrupole couplings", "method": {"name": "r²SCAN+rVV10", "program": "dft", "known_error": "In our tests on 74 crystals, 83 quadrupole couplings of various elements lay typically 10% from the measured ones, and within 25% four times in five, though small ones can be far off."}, "notes": ["The gradients are for atoms at rest. Vzz is the tensor's principal value of largest size. A coupling is the size of eQVzz/h, for the isotope's tabulated quadrupole moment Q (Stone, IAEA, INDC(NDS)-0833, 2021). A site's number counts its element's sites in the structure's order.", "Spin–orbit coupling is left out, which can move the gradients at and beside In and Te. In our tests it moved some heavy elements' by next to nothing, and Bi's in Bi₂Se₃ by over half.", "The remaining notes are on the crystal's structure and ground state.", "The gap in r²SCAN+rVV10 is typically 20 to 30% too narrow, by our tests.", "With spin–orbit coupling a gap in r²SCAN+rVV10 is usually too narrow, so it needn't be nearer the real one than the gap without."], "caution": "Some of these results are doubtful; see the notes after them.", "structure": {"cell": {"a": 6.845, "b": 4.012, "c": 13.492, "beta": 106.49}, "sites": [["Zn", "2m", 0.1824, 0, 0.7156], ["In", "1a", 0, 0, 0], ["In", "1e", 0.5, 0.5, 0], ["In", "2n", 0.3492, 0.5, 0.3003], ["Te", "2m", 0.2031, 0, 0.3965], ["S", "2m", 0.2736, 0, 0.898], ["S", "2n", 0.2227, 0.5, 0.1046], ["S", "2n", 0.2825, 0.5, 0.6571]], "relaxed_in": "r²SCAN+rVV10", "starting_structure": "a calculated one, made by putting other elements into a structure from the Materials Project or the Crystallography Open Database and relaxing it with the learned potential PET-OMat"}, "values": {"sites": {"Zn": {"Vzz_1e21_V_per_m2": -2.98, "asymmetry": 0.86, "isotope": "67Zn", "quadrupole_coupling_size_MHz": 8.79, "highest_NQR_line_MHz": 2.38}, "In1": {"Vzz_1e21_V_per_m2": -4.65, "asymmetry": 0.89, "Vzz_axis": "towards a neighbouring S", "isotope": "115In", "quadrupole_coupling_size_MHz": 86.8, "highest_NQR_line_MHz": 13.5}, "In2": {"Vzz_1e21_V_per_m2": 3.94, "asymmetry": 0.34, "Vzz_axis": "at 51° to its shortest bond (to S)", "isotope": "115In", "quadrupole_coupling_size_MHz": 73.6, "highest_NQR_line_MHz": 12.1}, "In3": {"Vzz_1e21_V_per_m2": 8.32, "asymmetry": 0.94, "Vzz_axis": "towards a neighbouring S", "isotope": "115In", "quadrupole_coupling_size_MHz": 155, "highest_NQR_line_MHz": 23.9}, "Te": {"Vzz_1e21_V_per_m2": -18.7, "asymmetry": 0.34}, "S1": {"Vzz_1e21_V_per_m2": -1.29, "asymmetry": 0.56, "isotope": "33S", "quadrupole_coupling_size_MHz": 2.16, "highest_NQR_line_MHz": 1.14}, "S2": {"Vzz_1e21_V_per_m2": 2.36, "asymmetry": 0.14, "isotope": "33S", "quadrupole_coupling_size_MHz": 3.95, "highest_NQR_line_MHz": 1.98}, "S3": {"Vzz_1e21_V_per_m2": -9.19, "asymmetry": 0.37, "isotope": "33S", "quadrupole_coupling_size_MHz": 15.4, "highest_NQR_line_MHz": 7.89}}}, "ground_state": {"method": "r²SCAN+rVV10", "program": "dft", "energy_above_hull_meV_per_atom": 44, "magnetic_order": "none"}, "notes_on_the_results": {"notes": ["By Löwdin's projections, In1's p orbital along the axis of Vzz holds 0.52 electrons, and the two across it 0.50 each on average; In2's p orbital along the axis of Vzz holds 0.49 electrons, and the two across it 0.51 each on average; In3's p orbital along the axis of Vzz holds 0.52 electrons, and the two across it 0.59 each on average. These counts move charge from anions to cations, so they compare only between sites with like neighbours, and to about 0.03 electron. In our tests an imbalance of under 0.2 electron followed the gradient poorly.", "Where the asymmetry is near 1, Vzz's sign and axis say little.", "The remaining notes are on the crystal's structure and ground state.", "The crystal's relaxation moved far from the starting structure."]}, "run_times": {"this_property": ["r²SCAN+rVV10 single point with electric field gradients (14 atoms, 120 k-points): 11 s on 16 vCPUs (AMD EPYC).", "r²SCAN+rVV10 single point (14 atoms, 120 k-points): 13 s on 16 vCPUs (AMD EPYC).", "Together these used 6.4 vCPU-minutes."]}}